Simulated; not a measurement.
{"formula": "Rb2Zn3(SeO3)4", "space_group": "P2_1/c", "property": "cell", "units": {"volume": "Å³ per atom", "a": "Å", "b": "Å", "c": "Å", "β": "degrees"}, "notes": ["A calculated cell leaves out zero-point and thermal expansion, unless its method names them.", "The starting structure is a measured one from the Crystallography Open Database, with 84 atoms in the primitive cell.", "A method without structure_from relaxed the crystal itself. Its time sums all of its runs on this crystal, with any search of magnetic orders. A method with structure_from starts from that ground state, whose runs its time leaves out, and so does one with relaxed_again_from, which then relaxes the crystal by its own method. Runs on elements and free atoms, which many crystals share, are mostly left out too. Machines differ, so like runs' times can differ severalfold. K-points are counted before symmetry."], "calculated": {"the local density approximation": [{"method": "LDA", "program": "our DFT code", "values": {"volume": 16.08, "a": 14.083, "b": 6.644, "c": 14.469, "β": 93.68}, "vCPU_hours": 1.8, "longest_run": "Our DFT code, LDA single point with band energies (84 atoms, 8 k-points, bands at 34 k-points): 58 s on 16 vCPUs (AMD EPYC)"}], "GGAs": [{"method": "AM05", "program": "VASP 6.6.1", "values": {"volume": 18.65, "a": 14.17, "b": 7.333, "c": 15.14, "β": 95.38}}, {"method": "BLYP", "program": "our DFT code", "values": {"volume": 20.01, "a": 14.563, "b": 7.471, "c": 15.506, "β": 94.94}, "vCPU_hours": 2.3, "longest_run": "Our DFT code, BLYP single point with band energies (84 atoms, 9 k-points, bands at 36 k-points): 2.4 min on 16 vCPUs (Intel Xeon)"}, {"method": "PBE", "program": "VASP 6.6.1", "values": {"volume": 19.05, "a": 14.343, "b": 7.353, "c": 15.239, "β": 95.19}}, {"method": "PBE", "program": "our DFT code", "values": {"volume": 18.97, "a": 14.343, "b": 7.34, "c": 15.189, "β": 94.86}, "vCPU_hours": 2.2, "longest_run": "Our DFT code, PBE single point with band energies (84 atoms, 12 k-points, bands at 51 k-points): 2.0 min on 16 vCPUs (Intel Xeon)"}, {"method": "PBEsol", "program": "our DFT code", "values": {"volume": 17.51, "a": 14.154, "b": 7.005, "c": 14.88, "β": 94.44}, "vCPU_hours": 2.6, "longest_run": "Our DFT code, PBEsol single point (84 atoms, 8 k-points, spin-polarised): 2.9 min on 16 vCPUs (Intel Xeon)"}, {"method": "PBEsol", "program": "VASP 6.6.1", "values": {"volume": 17.54, "a": 14.157, "b": 6.995, "c": 14.936, "β": 95.01}}, {"method": "revPBE", "program": "our DFT code", "values": {"volume": 20.58, "a": 14.486, "b": 7.726, "c": 15.515, "β": 95.29}, "vCPU_hours": 3.0, "longest_run": "Our DFT code, revPBE single point with band energies (84 atoms, 9 k-points, bands at 36 k-points): 4.2 min on 16 vCPUs (Intel Xeon)"}, {"method": "RPBE", "program": "our DFT code", "values": {"volume": 20.8, "a": 14.548, "b": 7.753, "c": 15.549, "β": 95.12}, "vCPU_hours": 1.6, "longest_run": "Our DFT code, RPBE single point with band energies (84 atoms, 9 k-points, bands at 46 k-points): 89 s on 16 vCPUs (Intel Xeon)"}], "GGAs with dispersion forces": [{"method": "BEEF-vdW", "program": "VASP 6.6.1", "values": {"volume": 19.07, "a": 14.431, "b": 7.413, "c": 15.01, "β": 94.17}}, {"method": "optB86b-vdW", "program": "VASP 6.6.1", "values": {"volume": 17.27, "a": 14.263, "b": 6.968, "c": 14.623, "β": 93.71}}, {"method": "optB88-vdW", "program": "VASP 6.6.1", "values": {"volume": 17.34, "a": 14.317, "b": 6.96, "c": 14.647, "β": 93.69}}, {"method": "PBE+D3", "program": "our DFT code", "values": {"volume": 17.6, "a": 14.24, "b": 7.079, "c": 14.701, "β": 93.89}, "vCPU_hours": 1.8, "longest_run": "Our DFT code, PBE+D3 relaxation (84 atoms, 8 k-points, 9 steps): 82 s on 16 vCPUs (Intel Xeon)"}, {"method": "rev-vdW-DF2", "program": "VASP 6.6.1", "values": {"volume": 17.43, "a": 14.299, "b": 6.97, "c": 14.722, "β": 93.87}}, {"method": "revPBE+D3", "program": "our DFT code", "values": {"volume": 17.71, "a": 14.228, "b": 7.184, "c": 14.584, "β": 93.72}, "vCPU_hours": 2.2, "longest_run": "Our DFT code, revPBE+D3 relaxation (84 atoms, 8 k-points, 8 steps): 2.2 min on 16 vCPUs (Intel Xeon)"}, {"method": "rVV10", "program": "VASP 6.6.1", "values": {"volume": 17.52, "a": 14.433, "b": 6.933, "c": 14.738, "β": 93.64}}, {"method": "vdW-DF-cx", "program": "VASP 6.6.1", "values": {"volume": 17.34, "a": 14.237, "b": 6.981, "c": 14.687, "β": 93.85}}, {"method": "vdW-DF2", "program": "VASP 6.6.1", "values": {"volume": 18.43, "a": 14.651, "b": 7.075, "c": 14.963, "β": 93.73}}, {"method": "vdW-DF3-opt2", "program": "VASP 6.6.1", "values": {"volume": 17.17, "a": 14.279, "b": 6.905, "c": 14.658, "β": 93.69}}], "meta-GGAs": [{"method": "LAK", "program": "VASP 6.6.1", "values": {"volume": 17.52, "a": 14.24, "b": 6.998, "c": 14.813, "β": 94.43}}, {"method": "MS2", "program": "VASP 6.6.1", "values": {"volume": 17.74, "a": 14.043, "b": 7.176, "c": 14.845, "β": 95.17}}, {"method": "revTPSS", "program": "VASP 6.6.1", "values": {"volume": 18.59, "a": 14.158, "b": 7.344, "c": 15.082, "β": 95.47}}, {"method": "r²SCAN", "program": "our DFT code", "values": {"volume": 17.61, "a": 14.11, "b": 7.082, "c": 14.855, "β": 94.82}, "vCPU_hours": 3.0, "longest_run": "Our DFT code, r²SCAN single point with band energies (84 atoms, 8 k-points, bands at 37 k-points): 3.9 min on 16 vCPUs (Intel Xeon)"}, {"method": "r²SCAN", "program": "VASP 6.6.1", "values": {"volume": 17.72, "a": 14.129, "b": 7.113, "c": 14.868, "β": 94.88}}, {"method": "r²SCAN+D3", "program": "our DFT code", "values": {"volume": 17.04, "a": 14.071, "b": 6.99, "c": 14.595, "β": 94.22}, "vCPU_hours": 2.4, "longest_run": "Our DFT code, r²SCAN+D3 single point with band energies (84 atoms, 8 k-points, bands at 40 k-points): 2.9 min on 16 vCPUs (Intel Xeon)"}, {"method": "r²SCAN+D4", "program": "our DFT code", "values": {"volume": 17.13, "a": 14.083, "b": 6.999, "c": 14.644, "β": 94.33}, "vCPU_hours": 2.5, "longest_run": "Our DFT code, r²SCAN+D4 single point with band energies (84 atoms, 8 k-points, bands at 38 k-points): 2.0 min on 16 vCPUs (Intel Xeon)"}, {"method": "r²SCAN+rVV10", "program": "our DFT code", "values": {"volume": 16.88, "a": 14.052, "b": 6.951, "c": 14.551, "β": 94.16}, "vCPU_hours": 3.0, "longest_run": "Our DFT code, r²SCAN+rVV10 single point (84 atoms, 8 k-points, spin-polarised): 2.2 min on 16 vCPUs (Intel Xeon)"}], "hybrid functionals": [{"method": "B3LYP", "program": "our DFT code", "values": {"volume": 19.1, "a": 14.375, "b": 7.332, "c": 15.281, "β": 94.98}, "vCPU_hours": 7.1, "longest_run": "Our DFT code, B3LYP relaxation (84 atoms, 4 k-points, 8 steps): 4.5 min on 32 vCPUs (AMD EPYC)"}, {"method": "HSE06", "program": "our DFT code", "values": {"volume": 18.39, "a": 14.175, "b": 7.256, "c": 15.082, "β": 95.15}, "vCPU_hours": 6.9, "longest_run": "Our DFT code, HSE06 relaxation (84 atoms, 4 k-points, 9 steps): 4.6 min on 32 vCPUs (AMD EPYC)"}, {"method": "HSE06+D3", "program": "our DFT code", "values": {"volume": 16.98, "a": 14.054, "b": 7.001, "c": 14.536, "β": 94.24}, "vCPU_hours": 6.5, "longest_run": "Our DFT code, HSE06+D3 relaxation (84 atoms, 4 k-points, 8 steps): 5.2 min on 32 vCPUs (AMD EPYC)"}, {"method": "HSEsol", "program": "our DFT code", "values": {"volume": 17.38, "a": 14.029, "b": 7.025, "c": 14.867, "β": 94.99}, "vCPU_hours": 254, "longest_run": "Our DFT code, HSEsol single point with band energies (84 atoms, 4 k-points, bands at 3 k-points): 7.1 h on 32 vCPUs (Intel Xeon)"}, {"method": "PBE0", "program": "our DFT code", "values": {"volume": 18.35, "a": 14.174, "b": 7.25, "c": 15.056, "β": 95.13}, "vCPU_hours": 7.7, "longest_run": "Our DFT code, PBE0 relaxation (84 atoms, 4 k-points, 9 steps): 6.4 min on 32 vCPUs (AMD EPYC)"}, {"method": "r²SCAN0", "program": "our DFT code", "values": {"volume": 17.47, "a": 14.031, "b": 7.056, "c": 14.881, "β": 95.21}, "vCPU_hours": 7.7, "longest_run": "Our DFT code, r²SCAN0 relaxation (84 atoms, 4 k-points, 8 steps): 5.6 min on 32 vCPUs (AMD EPYC)"}, {"method": "r²SCANh", "program": "our DFT code", "values": {"volume": 17.55, "a": 14.076, "b": 7.078, "c": 14.851, "β": 94.93}, "vCPU_hours": 8.0, "longest_run": "Our DFT code, r²SCANh relaxation (84 atoms, 4 k-points, 6 steps): 6.2 min on 32 vCPUs (AMD EPYC)"}]}, "without_a_value": [{"methods": ["HSE06 in VASP"], "why": "It gave no result. The cell is over our size limit for HSE06 in VASP, which counts its volume, electrons and k-points."}, {"methods": ["r²SCAN in ABINIT"]}, {"methods": ["SCAN in VASP"], "why": "Our set-up doesn't run it."}, {"methods": ["r²SCAN-L in VASP"], "why": "Our set-up doesn't run it."}, {"methods": ["OFR2 in VASP"], "why": "Our set-up doesn't run it."}]}